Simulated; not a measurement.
{"material": "Pm-3m SrTiO₃(110), distorted by relaxation, on monolayer WS₂", "what": "A dielectric film's permittivity, and the inverse capacitance of its ideal interface, calculated in r²SCAN+rVV10", "check_against_measurements": "The interface capacitance from this method failed its check against measurements, so it is only an ideal, abrupt interface's and shouldn't be taken for a real device's. On six measured capacitors it did worse than guessing, being about 60 m²/F too low for two of amorphous Al₂O₃, for which sapphire stood in, and from 7 too low to 9 too high for the others. The permittivities were far better than guessing, but also missed the bars that were set beforehand: the static one through a few crystals with soft modes, and the electronic one narrowly.", "cell": {"method": "Both lattices are from r²SCAN+rVV10 in VASP, and the channel is strained to fit the film. This is the pair's smallest fit, whose faces needn't be those that would grow. The learned potential PET-MAD, with D3's dispersion, relaxed 32 placings and chose the endings and how the two lie, on a thicker channel that was then cut to one layer. r²SCAN+rVV10 in our DFT code then relaxed the stack to 0.01 eV/Å, within any symmetry that it nearly had, and with the channel's furthest plane of atoms held where that potential left it. The DFT runs have no spin. It wasn't searched for unstable modes, and nothing tests whether the two would react.", "film": {"bulk_lattice_lengths_A": [3.902, 3.902, 3.902], "atoms": 160, "thickness_between_outer_atoms_A": 21.3, "plane_at_the_interface_before_relaxing": "4 O"}, "channel": {"bulk_lattice_lengths_A": [3.167, 3.167, 12.419], "atoms": 30, "thickness_between_outer_atoms_A": 3.2, "plane_at_the_interface_before_relaxing": "10 S", "strain_in_the_plane": "+0.6% and −1.5%"}, "shortest_distance_across": "2.97 Å, from the channel's S to the film's O"}, "warnings": ["The film meets the channel with a bare cut of its crystal, whose atoms lack neighbours. A real, passivated face may lie further off, and each Å of vacuum adds 11.3 m²/F.", "Some of these results are doubtful; see the notes after them."], "definitions": "The permittivity is along the film's normal. For a film of thickness t, 1/C per area is t/(ε ε₀) plus this one interface's inverse capacitance, and a capacitor's other interface adds its own. t counts from where the film would begin if all its atoms had the density of its middle, and each Å by which that plane is moved into the film adds 11.29/ε m²/F. A negative value only means that the film acts thinner than t. The added oxide thickness is the same quantity in Å of SiO₂. The channel's quantum capacitance is left out, and is a further term in series, which can be far larger. Here t counts from 2.20 Å above the channel's highest atom. Our DFT code's own output counts t from the input's dielectric_boundary, midway between the two sides, so it prints another value.", "with_relaxed_ions": {"method": "r²SCAN+rVV10, on 6×3 k-points with 0.026 eV of Fermi–Dirac smearing. A charged sheet over the film draws in 3×10¹² holes per cm², and the values come from a straight line through the potential's change in the film. The ions relax in its field, at 0 K, with the film free along its normal and in shear but clamped in its plane. Constant forces cancel those that the first relaxation left. Electrons were tried first, with frozen ions, and gave no value.", "program": "Our DFT code (PAW, 500 eV)", "known_error": "The permittivity was a median of 4% from measurements at room temperature, on 39 crystals, but four of the five measured above 30 came out 18 to 110% too high. The inverse capacitance failed its check, and in trials on about 40 stacks a thicker film, a tighter relaxation or an electrode's finer k-mesh moved it by up to 0.8 m²/F, but for one that then fell into another structure.", "warnings": ["Some of these results are doubtful; see the notes after them."], "why_null": "The film is too thin or uneven for one permittivity, which varies by 30% in its middle. The bulk crystal is unstable at 0 K in this functional, so the static permittivity depends on how the film has distorted.", "errors_from_the_lines_bend_and_any_leak_alone": {"permittivity": 50.0, "inverse_capacitance_m2_per_F": 0.2}, "static_permittivity": null, "inverse_interface_capacitance_m2_per_F": 8.0, "added_oxide_thickness_A": 2.7, "notes_on_the_results": {"warnings": ["The gate stack's results may be inaccurate because the permittivity varies by 29.6% near the middle of the film. Use a thicker film of one material.", "So high a permittivity rests on a soft mode, and is very sensitive to the lattice and the temperature."]}}, "with_frozen_ions": {"method": "r²SCAN+rVV10, on 6×3 k-points with 0.026 eV of Fermi–Dirac smearing. A charged sheet over the film draws in 3×10¹² holes per cm², and the values come from a straight line through the potential's change in the film. The ions are frozen. Electrons were tried first, with frozen ions, and gave no value.", "program": "Our DFT code (PAW, 500 eV)", "known_error": "The permittivity was 5% too high on average, against 36 measured crystals. This inverse capacitance wasn't compared with measurements. A k-mesh twice as fine moved it by up to 0.3 m²/F on ten electrodes. VASP repeated it within 0.5 on five of the six stacks that had a value in both codes.", "errors_from_the_lines_bend_and_any_leak_alone": {"permittivity": 0.03, "inverse_capacitance_m2_per_F": 0.2}, "electronic_permittivity": 5.48, "inverse_interface_capacitance_m2_per_F": 9.7, "added_oxide_thickness_A": 3.3}, "bulk_crystal": {"method": "The dielectric response of the film's bulk crystal in r²SCAN+rVV10, along the film's normal, at 0 K and in a fixed cell", "program": "our DFT code", "known_error": "Against measurements, the electronic value was 5% too high on average (41 crystals). The static one was a median of 5% off (43), but up to 60% too high where a mode is soft, and over three times too high in rutile.", "why_null": "The crystal has an unstable mode at 0 K, and so no static permittivity.", "pressure_at_this_lattice_GPa": -0.8, "static_permittivity": null, "electronic_permittivity": 5.65}, "structure": {"about": "As relaxed above. The first 160 atoms are the film's.", "cell_in_the_plane_A": [[0.0, 5.518], [-15.608, 0.0]], "symbols": "O Sr Ti O O O Sr Ti O O O Sr Ti O O O Sr Ti O O O Sr Ti O O O Sr Ti O O O Sr Ti O O O Sr Ti O O O Sr Ti O O O Sr Ti O O O Sr Ti O O O Sr Ti O O O Sr Ti O O O Sr Ti O O O Sr Ti O O O Sr Ti O O O Sr Ti O O O Sr Ti O O O Sr Ti O O O Sr Ti O O O Sr Ti O O O Sr Ti O O O Sr Ti O O O Sr Ti O O O Sr Ti O O O Sr Ti O O O Sr Ti O O O Sr Ti O O O Sr Ti O O O Sr Ti O O O Sr Ti O O O Sr Ti O O S W S S W S S W S S W S S W S S W S S W S S W S S W S S W S", "positions_A": "-9.77 1.64 33.07; -11.72 2.81 32.05; -9.77 0.25 32.02; -11.72 5.36 32.13; -9.77 3.92 30.84; -9.77 1.17 30.46; -11.72 0.04 29.23; -9.77 2.86 29.31; -11.72 2.72 29.30; -9.77 1.46 27.79; -9.77 4.22 28.03; -11.72 2.82 26.54; -9.77 0.09 26.51; -11.72 -0.03 26.53; -9.77 4.03 25.24; -9.77 1.27 25.05; -11.72 0.05 23.75; -9.77 2.83 23.78; -11.72 2.74 23.77; -9.77 1.44 22.30; -9.77 4.20 22.47; -11.72 2.81 21.03; -9.77 0.08 21.00; -11.72 -0.02 21.01; -9.77 4.03 19.73; -9.77 1.27 19.54; -11.72 0.06 18.24; -9.77 2.85 18.27; -11.72 2.73 18.26; -9.77 1.47 16.74; -9.77 4.23 17.00; -11.72 2.81 15.55; -9.77 0.10 15.46; -11.72 5.48 15.48; -9.77 3.91 14.33; -9.77 1.15 13.92; -11.72 0.06 12.70; -9.77 2.99 12.78; -11.73 2.61 12.66; -9.76 4.38 11.72; -5.86 1.64 33.07; -7.82 2.81 32.05; -5.86 0.25 32.02; -7.82 5.36 32.13; -5.87 3.92 30.84; -5.86 1.17 30.46; -7.82 0.04 29.23; -5.86 2.86 29.31; -7.82 2.72 29.30; -5.86 1.46 27.79; -5.87 4.22 28.03; -7.82 2.82 26.54; -5.86 0.09 26.51; -7.82 -0.03 26.53; -5.87 4.03 25.24; -5.87 1.27 25.05; -7.82 0.05 23.75; -5.86 2.83 23.78; -7.82 2.74 23.77; -5.86 1.44 22.30; -5.87 4.20 22.47; -7.82 2.81 21.03; -5.86 0.08 21.00; -7.82 -0.02 21.01; -5.87 4.03 19.73; -5.86 1.27 19.54; -7.82 0.06 18.24; -5.86 2.85 18.27; -7.82 2.73 18.25; -5.87 1.47 16.74; -5.87 4.23 17.00; -7.82 2.81 15.55; -5.86 0.10 15.46; -7.82 5.48 15.48; -5.86 3.91 14.33; -5.86 1.15 13.92; -7.82 0.05 12.70; -5.86 2.99 12.78; -7.82 2.59 12.67; -5.87 4.38 11.72; -1.96 1.64 33.07; -3.91 2.81 32.05; -1.96 0.25 32.02; -3.91 5.36 32.13; -1.96 3.92 30.84; -1.96 1.17 30.46; -3.91 0.04 29.23; -1.96 2.86 29.31; -3.91 2.72 29.30; -1.96 1.46 27.79; -1.96 4.22 28.03; -3.91 2.82 26.54; -1.96 0.09 26.51; -3.91 -0.03 26.53; -1.96 4.03 25.24; -1.96 1.27 25.05; -3.91 0.05 23.75; -1.96 2.83 23.78; -3.91 2.74 23.77; -1.96 1.44 22.31; -1.96 4.20 22.48; -3.91 2.81 21.03; -1.96 0.07 21.00; -3.91 -0.02 21.01; -1.96 4.03 19.73; -1.96 1.27 19.54; -3.91 0.06 18.24; -1.96 2.85 18.27; -3.92 2.73 18.26; -1.96 1.47 16.75; -1.96 4.23 17.00; -3.91 2.81 15.55; -1.96 0.10 15.46; -3.91 5.48 15.48; -1.96 3.92 14.34; -1.96 1.16 13.94; -3.92 0.06 12.70; -1.96 3.01 12.77; -3.90 2.61 12.66; -1.96 4.43 11.75; -13.67 1.64 33.07; -15.62 2.81 32.05; -13.67 0.25 32.02; -15.62 5.36 32.13; -13.67 3.92 30.84; -13.67 1.17 30.46; -15.62 0.04 29.23; -13.67 2.86 29.31; -0.01 2.72 29.30; -13.67 1.46 27.79; -13.67 4.22 28.03; -0.01 2.82 26.54; -13.67 0.09 26.51; -0.01 -0.03 26.53; -13.67 4.03 25.24; -13.67 1.27 25.05; -0.01 0.05 23.75; -13.67 2.83 23.78; -0.01 2.74 23.77; -13.67 1.44 22.31; -13.67 4.20 22.48; -0.01 2.81 21.03; -13.67 0.07 21.00; -0.01 -0.02 21.01; -13.67 4.03 19.73; -13.67 1.27 19.54; -0.01 0.06 18.24; -13.67 2.85 18.27; -0.01 2.73 18.26; -13.67 1.47 16.75; -13.67 4.23 17.00; -0.01 2.81 15.56; -13.67 0.10 15.46; -0.01 5.49 15.49; -13.67 3.92 14.34; -13.67 1.16 13.94; -15.62 0.08 12.70; -13.67 3.01 12.77; -0.01 2.61 12.64; -13.67 4.43 11.75; -0.01 0.29 6.04; -1.58 4.89 7.61; -0.01 0.30 9.18; -3.12 0.30 6.03; -4.70 4.91 7.59; -3.15 0.32 9.17; -1.57 3.07 6.03; -3.14 2.14 7.58; -1.57 3.04 9.16; -6.25 0.32 6.01; -7.82 4.92 7.58; -6.26 0.34 9.14; -4.69 3.08 6.01; -6.26 2.16 7.57; -4.70 3.07 9.15; -9.38 0.32 6.01; -10.93 4.91 7.59; -9.37 0.34 9.14; -7.82 3.09 6.00; -9.38 2.16 7.57; -7.82 3.09 9.14; -12.51 0.30 6.03; -14.06 4.89 7.61; -12.49 0.32 9.17; -10.95 3.08 6.01; -12.50 2.14 7.58; -10.94 3.07 9.15; -14.06 3.07 6.03; -0.01 2.13 7.59; -14.06 3.04 9.16"}, "notes_on_the_results": {"warnings": ["In the film's middle, bonds have changed by 0.08 Å rms and the spacing by −0.1%. So it is no longer quite the named crystal."]}, "run_times": ["structure search with the learned potential PET-MAD and D3 (220 atoms): 604 s on 16 vCPUs (AMD EPYC).", "r²SCAN+rVV10 relaxation of the stack in our DFT code, with no result: 294 s on 16 vCPUs (AMD EPYC).", "r²SCAN+rVV10 relaxation of the stack in our DFT code (190 atoms): 527 s on 32 vCPUs (AMD EPYC).", "r²SCAN+rVV10 gating of the stack with frozen ions in our DFT code, 2 runs (190 atoms): 758 to 800 s each on 32 vCPUs (AMD EPYC).", "r²SCAN+rVV10 gating of the stack with relaxed ions in our DFT code (190 atoms): 4,887 s on 60 vCPUs (Intel Xeon).", "r²SCAN+rVV10 dielectric response of the bulk crystal in our DFT code (5 atoms): 20 s on 16 vCPUs (AMD EPYC)."]}